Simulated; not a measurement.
{"material": "amorphous SiO₂/largely crystalline HfO₂ with an oxide layer of Nb, at 3.6×10¹⁴ cations/cm²", "family": "thinner and thicker dipole layers between amorphous silica and largely crystalline hafnia", "design": {"dopant": "Nb", "codopant": null, "share": 50, "cations": 4}, "added_cations_1e14_per_cm2": {"Nb": 3.63}, "method": "Learned potentials made this structure. NEP89 quenched the two films, and PET-MAD relaxed them, and then, with every mass set to 25 u, melted the middle of the stack at 5000 K, held it at 3200 K for 4.5 ps, cooled it to 1400 K in 9 ps and then to 100 K, and relaxed it. r²SCAN at 500 eV (PAW, Γ point, dipole correction) then relaxed it for up to 12 steps, towards 0.12 eV/Å. Atoms tagged 0 stayed where the potentials put them, and those tagged 2 moved as one body. The undoped stacks' and crystalline oxides' values were calculated beforehand in the DFT code, with the same PAW files. A threshold shift is the vacuum step of a blank, which is the same stack with a layer of HfO₂, less this stack's. The blank's layer has as many cations as this one. What HSE06 adds to the blank is taken from a blank with eight. No cell was tested for whether bonds still join the silica to the hafnia.", "check_against_measurements": "At this dose the method failed its check. With La, Al and Y, mean shifts from the blank were 0.165 V off, where predicting no shift gives 0.166, though the three came out in the measured order. From the stack with no layer, which wasn't the check's zero, they were 0.05 V off. The measured values were interpolated or scaled from other doses, and the other elements and quantities are unchecked at this one. No measured shift was compared for Nb.", "limits": "There is no silicon channel, gate metal or fixed charge, and the layer was put at the interface by hand. The potentials have no explicit long-range electrostatics. PET-MAD's energies favour large dipoles more than r²SCAN's do, so it probably exaggerates differences between layers. The slab's free faces can set its gap. The melt's height is fixed by an assumed volume for each oxide, which the added thickness mostly repeats.", "note": "This is one small glass. Its step scatters from glass to glass by 0.6 to 1.2 V, depending on the layer, so only the mean of many is a prediction. A state's shares are as the DFT code divides it among the atoms, and another division would give other shares.", "zero_of_the_shifts": "The blank only adds HfO₂ to HfO₂, which should shift nothing, yet its vacuum step lies 0.21 ± 0.05 V from that of the stack with no layer, for an unknown cause. So the zero of these shifts is unsure by about that much, and those from the blank were mostly more negative than the measured ones.", "threshold_shift_of_all_cells_V": {"mean": -0.245, "standard_error": 0.067, "cells": 128, "mean_from_the_stack_with_no_layer": -0.032}, "r2SCAN": {"vacuum_step_hafnia_less_silica_eV": -1.275, "slab_gap_eV": 3.29, "highest_filled_state_shares": {"O": 0.94, "Si": 0.0, "Hf": 0.04, "Nb": 0.01}, "lowest_empty_state_shares": {"O": 0.31, "Si": 0.0, "Hf": 0.06, "Nb": 0.63}, "threshold_shift_V": -0.099, "largest_force_left_eV_per_angstrom": 0.109, "dopants": {"Nb": {"effective_coordination_number": 4.58, "oxygen_bond_angstrom": 1.917, "share_of_its_oxygens_on_Si": 0.28, "share_of_its_oxygens_on_Hf": 0.72}}, "Si_O_Si_bridges": 43, "oxygens_on_one_Si": 10, "O_O_bonds": 0}, "structure_from_the_learned_potentials": {"cell_angstrom": [10.5, 10.5, 28.0], "elements": "O O O O Si O Si O O O O O Si O O Si Si Si O Si Si O O O Si O Si O O Si O O O Si O O O O O Si Si O O Si O O O O O Si Si O O O O O O Si Si O Si O O O Si Si O O Si O O Si O Hf Hf O O O O O O O O O O O O Hf O O Hf Hf O O O Hf Hf O O Hf O Hf Hf O Hf Hf Hf Hf O O Hf O Hf O O O O O O O O O O Hf O O O O Hf Hf Hf Hf O O O O Hf O Hf O O Hf O O O O O O Nb Nb O Nb O Nb O O O O", "tags": "01001111001000010100011011110001001000001110110010001011111100011010110121211222221112211222122211121112112111222212111121112122211212222221211111111111111111", "positions_angstrom": [[7.958, 3.794, 7.607], [6.263, 8.647, 10.001], [5.118, 6.359, 5.307], [9.864, 5.05, 6.056], [2.887, 9.734, 9.512], [0.825, 2.839, 9.729], [3.116, 4.528, 10.844], [8.024, 1.704, 12.65], [9.252, 0.925, 7.759], [0.346, 1.408, 5.626], [4.642, 4.93, 11.2], [6.62, 9.999, 7.621], [1.799, 3.466, 8.57], [5.679, 4.941, 7.396], [5.818, 0.955, 5.448], [1.75, 7.43, 11.139], [1.825, 1.175, 6.303], [2.488, 7.897, 15.969], [1.164, 7.209, 6.514], [4.845, 2.131, 5.999], [5.746, 4.946, 5.763], [6.443, 3.688, 9.667], [5.696, 2.623, 11.863], [1.703, 10.051, 6.309], [0.998, 1.324, 10.296], [7.334, 7.779, 12.276], [8.076, 6.357, 11.907], [7.114, 5.027, 11.864], [5.318, 7.782, 7.637], [0.31, 5.913, 7.088], [3.46, 8.271, 5.962], [2.671, 3.304, 11.813], [8.858, 8.914, 8.788], [5.643, 9.071, 8.57], [2.793, 8.646, 10.71], [2.117, 8.838, 8.387], [7.311, 4.863, 5.298], [4.976, 3.59, 5.247], [1.847, 2.175, 7.591], [2.095, 8.552, 6.789], [9.523, 7.492, 9.411], [9.194, 6.009, 13.027], [0.333, 0.108, 9.445], [9.296, 1.217, 6.129], [0.682, 5.156, 15.848], [3.148, 3.934, 9.314], [4.357, 10.012, 8.888], [9.771, 6.56, 8.114], [8.559, 6.623, 10.374], [6.4, 3.652, 8.08], [5.002, 7.804, 6.037], [8.697, 2.614, 5.553], [0.36, 7.712, 10.334], [8.28, 0.032, 5.58], [8.588, 0.37, 10.517], [6.424, 6.104, 17.679], [2.22, 5.893, 10.852], [9.276, 10.458, 9.071], [6.432, 1.35, 12.628], [6.319, 10.331, 12.047], [6.719, 10.214, 5.984], [3.318, 1.574, 5.725], [5.481, 2.404, 7.509], [0.195, 1.361, 11.721], [9.206, 0.749, 12.012], [8.514, 4.124, 6.111], [2.512, 0.714, 10.137], [6.064, 8.851, 5.359], [6.015, 4.092, 11.157], [5.929, 2.703, 16.641], [1.253, 4.799, 7.82], [6.185, 8.739, 11.633], [6.228, 2.558, 20.929], [7.504, 9.673, 18.718], [7.693, 2.556, 22.322], [8.875, 9.402, 17.362], [3.917, 0.522, 16.579], [0.975, 6.059, 20.933], [0.975, 9.563, 20.929], [0.978, 2.562, 20.939], [8.951, 9.572, 20.732], [3.739, 7.812, 22.688], [3.664, 8.007, 17.097], [0.28, 10.354, 16.071], [1.839, 7.747, 12.72], [6.545, 4.304, 22.751], [3.702, 9.573, 20.733], [5.583, 0.054, 15.571], [3.558, 3.932, 14.297], [3.737, 4.31, 22.699], [5.115, 7.807, 21.223], [7.698, 6.056, 22.321], [7.673, 3.932, 18.12], [1.3, 7.811, 22.741], [8.953, 2.56, 20.74], [5.109, 0.809, 21.221], [9.449, 5.955, 15.015], [9.174, 6.208, 17.122], [6.006, 9.652, 17.403], [10.359, 0.812, 21.224], [9.216, 7.92, 14.989], [4.388, 6.151, 18.378], [4.03, 9.68, 18.315], [6.55, 7.807, 22.747], [0.606, 6.007, 17.887], [3.423, 2.173, 13.255], [7.698, 9.56, 22.318], [9.449, 2.496, 18.492], [7.687, 1.329, 18.596], [5.459, 1.446, 13.96], [2.447, 6.059, 22.318], [6.225, 9.558, 20.933], [2.446, 2.56, 22.327], [8.985, 4.311, 22.695], [7.588, 7.808, 19.251], [1.293, 0.809, 22.75], [10.241, 0.704, 19.121], [2.532, 5.596, 17.876], [2.389, 9.113, 14.919], [2.652, 3.138, 16.804], [8.984, 0.808, 22.696], [4.637, 5.157, 16.407], [10.158, 4.481, 19.027], [1.877, 1.305, 16.424], [6.542, 0.809, 22.747], [0.024, 7.64, 19.083], [3.735, 0.812, 22.695], [1.297, 4.313, 22.753], [10.362, 7.812, 21.22], [6.018, 2.468, 18.634], [8.141, 6.025, 18.799], [10.361, 4.308, 21.227], [3.322, 0.169, 12.658], [8.952, 6.062, 20.735], [8.989, 7.813, 22.689], [3.705, 6.057, 20.735], [2.446, 9.564, 22.317], [3.702, 2.564, 20.741], [5.11, 4.305, 21.226], [4.9, 9.155, 14.492], [6.226, 6.055, 20.936], [0.271, 9.44, 18.086], [4.826, 7.917, 19.194], [2.772, 6.551, 15.141], [7.644, 0.087, 15.258], [5.114, 4.282, 19.074], [5.041, 0.815, 19.144], [4.79, 8.145, 12.168], [6.462, 4.531, 16.528], [2.773, 4.674, 15.758], [9.475, 10.148, 13.196], [9.264, 9.754, 15.084], [0.128, 2.303, 17.014], [3.38, 8.95, 13.213], [1.086, 7.817, 16.832], [7.702, 4.878, 15.214], [2.054, 1.671, 14.509], [2.096, 10.288, 18.076]]}, "structure_after_r2SCAN": {"cell_angstrom": [10.5, 10.5, 28.0], "elements": "O O O O Si O Si O O O O O Si O O Si Si Si O Si Si O O O Si O Si O O Si O O O Si O O O O O Si Si O O Si O O O O O Si Si O O O O O O Si Si O Si O O O Si Si O O Si O O Si O Hf Hf O O O O O O O O O O O O Hf O O Hf Hf O O O Hf Hf O O Hf O Hf Hf O Hf Hf Hf Hf O O Hf O Hf O O O O O O O O O O Hf O O O O Hf Hf Hf Hf O O O O Hf O Hf O O Hf O O O O O O Nb Nb O Nb O Nb O O O O", "tags": "01001111001000010100011011110001001000001110110010001011111100011010110121211222221112211222122211121112112111222212111121112122211212222221211111111111111111", "positions_angstrom": [[7.958, 3.794, 7.607], [6.258, 8.672, 10.002], [5.118, 6.359, 5.307], [9.864, 5.05, 6.056], [2.874, 9.769, 9.497], [0.805, 2.855, 9.709], [3.11, 4.596, 10.804], [7.973, 1.787, 12.588], [9.252, 0.925, 7.759], [0.346, 1.408, 5.626], [4.636, 5.006, 11.14], [6.62, 9.999, 7.621], [1.799, 3.466, 8.57], [5.679, 4.941, 7.396], [5.818, 0.955, 5.448], [1.715, 7.474, 11.133], [1.825, 1.175, 6.303], [2.4, 8.065, 15.916], [1.164, 7.209, 6.514], [4.845, 2.131, 5.999], [5.746, 4.946, 5.763], [6.451, 3.704, 9.664], [5.638, 2.688, 11.83], [1.703, 10.051, 6.309], [0.976, 1.343, 10.28], [7.289, 7.827, 12.271], [8.034, 6.415, 11.888], [7.086, 5.076, 11.859], [5.318, 7.782, 7.637], [0.31, 5.913, 7.088], [3.46, 8.271, 5.962], [2.639, 3.394, 11.782], [8.858, 8.914, 8.788], [5.643, 9.071, 8.57], [2.738, 8.717, 10.72], [2.117, 8.838, 8.387], [7.311, 4.863, 5.298], [4.976, 3.59, 5.247], [1.847, 2.175, 7.591], [2.095, 8.552, 6.789], [9.504, 7.496, 9.405], [9.17, 6.101, 12.996], [0.318, 0.104, 9.456], [9.296, 1.217, 6.129], [0.616, 5.324, 15.803], [3.149, 3.951, 9.295], [4.357, 10.012, 8.888], [9.771, 6.56, 8.114], [8.509, 6.654, 10.353], [6.4, 3.652, 8.08], [5.002, 7.804, 6.037], [8.697, 2.614, 5.553], [0.324, 7.734, 10.336], [8.28, 0.032, 5.58], [8.555, 0.409, 10.486], [6.344, 6.299, 17.613], [2.218, 5.957, 10.803], [9.264, 10.46, 9.068], [6.382, 1.42, 12.59], [6.277, 10.394, 12.026], [6.719, 10.214, 5.984], [3.318, 1.574, 5.725], [5.481, 2.404, 7.509], [0.154, 1.412, 11.693], [9.158, 0.816, 11.977], [8.514, 4.124, 6.111], [2.497, 0.761, 10.089], [6.064, 8.851, 5.359], [5.995, 4.149, 11.131], [5.847, 2.895, 16.579], [1.253, 4.799, 7.82], [6.147, 8.792, 11.63], [6.155, 2.75, 20.861], [7.416, 9.867, 18.668], [7.62, 2.747, 22.253], [8.788, 9.58, 17.318], [3.844, 0.702, 16.518], [0.902, 6.25, 20.864], [0.902, 9.754, 20.86], [0.905, 2.753, 20.87], [8.878, 9.763, 20.663], [3.666, 8.004, 22.62], [3.567, 8.197, 17.048], [0.196, 10.514, 16.017], [1.805, 7.779, 12.713], [6.472, 4.496, 22.683], [3.629, 9.764, 20.664], [5.496, 0.157, 15.528], [3.508, 4.065, 14.243], [3.664, 4.502, 22.63], [5.042, 7.998, 21.154], [7.624, 6.247, 22.252], [7.574, 4.125, 18.076], [1.227, 8.003, 22.673], [8.88, 2.751, 20.671], [5.036, 1.0, 21.153], [9.382, 6.089, 14.979], [9.096, 6.373, 17.072], [5.924, 9.801, 17.356], [10.286, 1.003, 21.155], [9.104, 8.048, 14.957], [4.316, 6.339, 18.307], [3.946, 9.859, 18.267], [6.477, 7.998, 22.679], [0.537, 6.17, 17.832], [3.392, 2.279, 13.227], [7.625, 9.752, 22.25], [9.366, 2.68, 18.42], [7.605, 1.514, 18.53], [5.407, 1.539, 13.92], [2.374, 6.25, 22.25], [6.152, 9.749, 20.864], [2.373, 2.751, 22.258], [8.912, 4.502, 22.627], [7.497, 8.007, 19.22], [1.22, 1.0, 22.682], [10.168, 0.892, 19.054], [2.463, 5.765, 17.809], [2.301, 9.271, 14.854], [2.551, 3.31, 16.755], [8.911, 1.0, 22.628], [4.561, 5.338, 16.346], [10.098, 4.651, 18.964], [1.79, 1.469, 16.372], [6.469, 1.0, 22.679], [-0.061, 7.818, 19.021], [3.662, 1.003, 22.626], [1.224, 4.504, 22.684], [10.289, 8.003, 21.151], [5.939, 2.66, 18.57], [8.048, 6.238, 18.737], [10.288, 4.5, 21.159], [3.271, 0.274, 12.627], [8.879, 6.253, 20.667], [8.916, 8.004, 22.62], [3.632, 6.248, 20.667], [2.373, 9.755, 22.248], [3.629, 2.755, 20.672], [5.036, 4.496, 21.158], [4.823, 9.243, 14.465], [6.153, 6.246, 20.868], [0.188, 9.616, 18.029], [4.748, 8.104, 19.132], [2.714, 6.713, 15.104], [7.555, 0.218, 15.201], [5.043, 4.476, 19.008], [4.988, 0.991, 19.076], [4.741, 8.221, 12.15], [6.385, 4.712, 16.461], [2.711, 4.831, 15.692], [9.408, 10.231, 13.17], [9.174, 9.879, 15.058], [0.012, 2.474, 16.926], [3.322, 9.048, 13.174], [1.0, 7.985, 16.778], [7.62, 5.043, 15.144], [2.007, 1.806, 14.466], [2.018, 10.46, 18.023]]}, "run_times": ["melt and quench of 2 cells with the learned potential PET-MAD, 64 runs (158 atoms): 1,985 to 5,702 s each on 4 vCPUs (AMD EPYC, Intel Xeon).", "r²SCAN relaxation, 128 runs (158 atoms): 85 to 743 s each on 16 vCPUs (AMD EPYC, Intel Xeon).", "HSE06 single point, 4 runs (158 atoms): 402 to 542 s each on 16 vCPUs (AMD EPYC)."]}